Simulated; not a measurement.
{"material": "amorphous Si₅₁Ca₃₉B₁₀ oxynitride with 18% N", "nominal_atomic_percent": {"B": 4.11, "Ca": 16.04, "N": 10.6, "O": 48.27, "Si": 20.98}, "how_its_cells_were_made": "The learned potential PET-MAD-S 1.6 cooled 6 melts of about 97 atoms (starting temperature 4100 to 4500 K) at 110 to 120 K/ps, with its pressure corrected to DFT's, to 45% of their starting temperature, and then to 300 K in a few ps. VASP, in r²SCAN+rVV10 without spin, then relaxed each glass's atoms and volume at 0 K. Springs kept the hot anions from pairing. So fast a quench leaves more disorder than a real glass has, and the composition may really crystallise or unmix.", "caution": "Some of these results are doubtful; see the notes after them.", "cell": "Number 1 of 6. One cell's values scatter about the glass's.", "atoms_in_the_cell": {"B": 4, "Ca": 16, "N": 10, "O": 47, "Si": 20}, "structure": {"method": "A learned potential's quench, last relaxed in r²SCAN+rVV10 by our DFT code.", "cubic_cell_side_angstrom": 10.88, "positions_angstrom": {"B": [[9.36, 6.47, 8.65], [10.84, 10.77, 5.24], [3.38, 0.05, 3.75], [5.39, 3.49, 5.75]], "Ca": [[1.91, 8.4, 5.28], [7.74, 5.27, 6.56], [2.77, 2.99, 7.97], [2.22, 8.79, 9.76], [3.37, 0.28, 1.23], [6.23, 0.16, 3.73], [5.02, 3.74, 0.82], [1.04, 5.56, 10.35], [5.34, 8.16, 6.8], [4.81, 7.33, 1.26], [10.56, 1.5, 9.92], [4.17, 5.9, 4.42], [8.64, 9.66, 6.28], [10.13, 5.41, 3.39], [8.56, 2.54, 4.41], [0.21, 1.09, 2.62]], "N": [[9.92, 6.05, 7.57], [0.54, 10.12, 6.37], [6.65, 3.18, 6.05], [3.84, 1.08, 4.79], [7.22, 5.12, 0.88], [6.21, 6.35, 8.31], [4.13, 3.77, 5.55], [10.18, 3.9, 5.86], [10.5, 1.23, 4.97], [8.58, 6.75, 9.74]], "O": [[0.23, 3.35, 2.77], [5.3, 1.47, 1.56], [7.59, 0.73, 5.88], [0.42, 6.41, 5.27], [6.31, 8.35, 10.25], [2.27, 4.04, 0.95], [1.91, 7.27, 0.78], [6.47, 6.64, 5.28], [8.39, 0.8, 2.99], [1.6, 5.53, 2.85], [0.97, 10.63, 9.08], [6.75, 7.11, 2.73], [3.03, 7.56, 3.25], [5.26, 0.97, 7.1], [8.57, 4.01, 9.7], [7.53, 2.0, 8.26], [9.75, 0.44, 0.77], [8.91, 7.51, 4.16], [5.56, 0.12, 10.05], [4.56, 5.73, 10.58], [1.48, 1.51, 0.7], [4.31, 9.1, 8.6], [9.06, 9.18, 2.12], [4.32, 10.22, 3.1], [7.55, 8.59, 7.89], [2.1, 0.07, 3.29], [7.94, 4.75, 3.57], [3.6, 2.44, 10.22], [3.82, 5.03, 8.21], [5.88, 3.83, 9.28], [0.38, 1.76, 7.5], [1.54, 4.93, 7.16], [5.31, 5.02, 2.7], [10.34, 9.78, 4.29], [4.02, 9.23, 0.27], [1.97, 6.92, 8.71], [7.17, 2.09, 10.8], [1.79, 2.73, 5.63], [6.96, 9.12, 4.69], [10.04, 5.36, 0.7], [7.14, 10.52, 1.08], [3.32, 6.86, 6.34], [2.73, 0.7, 7.35], [3.89, 9.63, 5.93], [0.31, 7.74, 2.87], [2.87, 3.16, 3.24], [1.16, 3.31, 9.65]], "Si": [[3.96, 0.28, 6.33], [2.15, 2.74, 10.79], [0.09, 5.33, 6.41], [5.16, 5.36, 9.15], [7.21, 7.62, 4.21], [6.26, 0.85, 0.44], [0.19, 2.46, 5.96], [7.28, 3.04, 9.49], [7.15, 7.54, 9.06], [9.89, 8.57, 3.34], [6.74, 1.65, 6.86], [8.62, 10.72, 1.71], [5.08, 9.44, 9.93], [1.67, 3.95, 2.47], [2.68, 6.06, 7.58], [1.14, 0.24, 7.57], [8.6, 5.3, 10.87], [3.14, 2.63, 4.76], [1.77, 7.11, 2.36], [6.89, 5.38, 2.49]]}}, "density": {"method": "The volume that VASP's r²SCAN+rVV10 gave after the learned potential's quench.", "known_error": "It was 4% from the measured density (root mean square) in 45 oxide glasses and dense films.", "g_per_cm3": 2.76}, "thermal_conductivity": {"method": "Calculated by the harmonic theory of Allen and Feldman, in r²SCAN+rVV10 without spin, by our plane-wave PAW DFT code. That relaxed the cell's atoms again at its volume, to 0.003 eV/Å, and found its force constants by perturbation theory, at 500 eV and Γ. They were interpolated to 4×4×4 wavevectors, with the long-ranged forces of the Born charges. A mode's diffusivity sums its couplings to the others by the heat flux, and we gave that sum's delta function a Gaussian's standard deviation of 1.4 meV, which is four spacings of the lower half of the modes. The modes have Bose–Einstein statistics, and the structure is frozen at every temperature. Anharmonicity, the long free paths of sound waves, any electrons' heat and a film's interfaces are left out.", "known_error": "It usually reads low, and it failed its check on films. For about 55 bulk oxide glasses at room temperature, it gave a median 0.8 of the measured value, and 0.65 to 1.1 for eight in ten. About a quarter of those were measured as diffusivities, which we multiplied by our own heat capacities. For 19 oxide and nitride films the median was 0.8 too, but that range was 0.5 to 1.6, and it predicted the changes between one laboratory's films no better than assuming none. In–Zn and In–Ga–Zn oxides read 0.45 to 0.75, and no oxide of Hf or Zr could be checked. Other temperatures are nearly unchecked, and the cold values can be much lower still, as Si₃N₄'s was at 100 K.", "at_300_k_w_per_m_k": 0.812, "along_x_y_and_z_at_300_k_w_per_m_k": [0.804, 0.822, 0.811], "by_temperature_w_per_m_k": {"100 K": 0.449, "150 K": 0.603, "200 K": 0.7, "250 K": 0.765, "300 K": 0.812, "400 K": 0.874, "500 K": 0.912, "600 K": 0.936}}, "dielectric_response": {"method": "Perturbation theory in r²SCAN+rVV10 by our DFT code, on a shifted 2×2×2 mesh, with the ions' part from the harmonic modes at Γ. One soft mode can dominate that part in a cell.", "known_error": "These weren't themselves checked against measurements. In 356 oxide cells both constants were a median 2% above those of a method in VASP, whose static constant erred by about 25% against measured oxides. That one was 1.6 to 1.8 times too high for five of nine films with much La or Zr, and only 0.4 to 0.6 of the four highest measured constants, those of Nb₂O₅, SrTa₂O₆, LaLuO₃ and a bismuth borate.", "electronic_dielectric_constant": 2.84, "static_dielectric_constant": 8.72, "mean_born_charges_e": {"B": 1.66, "Ca": 2.37, "N": -2.06, "O": -1.82, "Si": 3.08}}, "notes_on_the_results": {"caution": ["In this cell, as last relaxed in r²SCAN+rVV10 by our DFT code, boron has only two neighbours within 2 Å at 2 of 4 sites. The learned potential's fast quench often leaves such atoms, which a real glass needn't have. In r²SCAN+rVV10, cells with them typically have a harmonic mode at 1,800 to 2,100 cm⁻¹, which cells without them lack."]}, "run_times": ["r²SCAN+rVV10 relaxation, perturbation theory with a field and Allen–Feldman sums in our DFT code (97 atoms): 370 s on 16 vCPUs (AMD EPYC)."]}